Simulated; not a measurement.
{"formula": "TlZnRuF6", "space_group": "Imma", "property": "Bader charges", "method": {"name": "r²SCAN, with Bader's analysis of the density", "program": "our DFT code", "known_error": "In our tests on over 100 crystals, our DFT code's and VASP's mean charges of an element differed by 0.01 e in the median, and by about 0.3 e at most, in perchlorates, where our DFT code's match a calculation with all the electrons."}, "notes": ["Sites are numbered by element in the order of the structure's list, and are given only where an element's atoms differ by 0.05 e or more.", "A Bader charge is not an oxidation state: in a salt it's usually smaller, and in an alloy it also counts how the atoms share the space.", "Our own script averages the atoms' charges, and gives any maximum of the density on a bond between two like atoms of a non-metal or metalloid to those atoms.", "The values leave out spin–orbit coupling.", "The remaining notes are on the crystal's structure and ground state.", "The magnetic orders were compared without spin–orbit coupling, which is strong on Ru, and can change which is lowest.", "r²SCAN can choose the wrong magnetic order, or give one to a crystal that really has none."], "caution": "The crystal's structure or ground state is in some doubt; see the notes after the results.", "values": {"mean_charges_e": {"Tl": 0.92, "Zn": 1.54, "Ru": 1.81, "F": -0.71}, "charges_of_unlike_sites_e": {"F1": -0.77, "F2": -0.67, "F3": -0.71}, "mean_basin_volumes_Å3": {"Tl": 34.4, "Zn": 8.4, "Ru": 12.4, "F": 14.1}}, "structure": {"cell": {"a": 7.236, "b": 7.398, "c": 10.476}, "sites": [["Tl", "4e", 0, 0.25, 0.5914], ["Zn", "4c", 0.25, 0.25, 0.25], ["Ru", "4a", 0, 0, 0], ["F", "4e", 0, 0.25, 0.3222], ["F", "4e", 0, 0.25, 0.9194], ["F", "16j", 0.201, 0.0478, 0.1227]], "relaxed_in": "r²SCAN", "starting_structure": "a calculated one from the Alexandria database"}, "ground_state": {"method": "r²SCAN", "program": "our DFT code", "energy_above_hull_meV_per_atom": 44, "magnetic_order": "antiferromagnetic"}, "notes_on_the_results": {"notes": ["The remaining notes are on the crystal's structure and ground state.", "Without a U, the gap in r²SCAN of a compound with moments on an open d shell can be several times too narrow."]}, "run_times": {"this_property": ["Our DFT code, r²SCAN single point with Bader charges (18 atoms, 5×5×5 k-mesh, spin-polarised): 48 s on 16 vCPUs (Intel Xeon)."]}}